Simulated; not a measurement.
{"formula": "Zr2IrAu", "space_group": "P4/mmm", "property": "magnetic ground state among collinear orders", "method": {"name": "r²SCAN", "program": "dft", "known_error": "On metals with no moment on V to Ni or in an f shell in our tests, it told rightly whether a magnet has a net moment or is an antiferromagnet in 4 of 7, gave moments to 7 of 18 that have no magnetic order, and made weak magnets' moments several times too large. Its competing phases and elements may have used any of our builds. Put on one zero, their energies agreed within 0.13 meV per atom in nine of ten, but about one magnetic run in fifty ended in another state."}, "notes": ["The moments are spins alone, and a site's is that within a sphere whose radius is about 0.4 of its atom's shortest bond.", "The values with spin–orbit coupling rest on a further run, with no atom moved and the spins started along c. All the others leave it out.", "The polarisation is averaged over about 0.1 eV.", "The crystal lies 101 meV per atom above another structure of this formula, one from Alexandria in space group Amm2."], "caution": "Some of these results are doubtful; see the notes after them.", "values": {"magnetic_order": "ferromagnetic", "kind_of_order_is_decided_in_this_method": false, "net_moment_μB_per_formula_unit": 0.45, "magnetisation_T": 0.071, "site_moments_μB": {"Zr": 0.13, "Ir": 0.06}, "spin_polarisation_at_fermi_level_percent": 4, "with_spin_orbit": {"net_spin_moment_μB_per_formula_unit": 0.29}, "without_it_on_the_same_k_points": {"net_spin_moment_μB_per_formula_unit": 0.44}, "list_of_orders": [{"order": "spins opposed in all of the Zr–Zr pairs at 3.60 Å", "energy_meV_per_magnetic_atom": -3.4}, {"order": "parallel spins", "energy_meV_per_magnetic_atom": -2.6}, {"order": "no moments", "energy_meV_per_magnetic_atom": 0}]}, "structure": {"cell": {"a": 3.098, "c": 7.759}, "sites": [["Zr", "2g", 0, 0, 0.2334], ["Ir", "1c", 0.5, 0.5, 0], ["Au", "1d", 0.5, 0.5, 0.5]], "relaxed_in": "r²SCAN", "starting_structure": "a calculated one from the Alexandria database"}, "ground_state": {"method": "r²SCAN", "program": "dft", "energy_above_hull_meV_per_atom": 101}, "notes_on_the_results": {"notes": ["By their coarse meshes of k-points, the list's energies can be several meV off.", "The crystal's relaxation began in space group Pmmm with 4 atoms in the primitive cell, and ended within 0.03 Å of the higher symmetry of space group P4/mmm.", "The magnetic order is undecided, since the lowest states are too close to rank with confidence. One of them has no moments, and the values are for another. DFT often gives a metal weak moments that the real one lacks, so this one's may not be real.", "No state is clearly lower than this one, of those found from 14 collinear starts. The list's distances and energies, per Zr, are from rougher runs with fewer k-points, on the structure relaxed from parallel spins. With the two compared states relaxed and with the full k-points, the best other state, which has no moments, lies 2.1 meV per Zr higher. One rougher run, whose opposed spins are slight within the atomic spheres, ended 1.7 meV per Zr above parallel spins, and isn't counted among the other states."]}}